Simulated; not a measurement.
{"formula": "AgCd2AlS4", "space_group": "I-42m", "property": "Seebeck coefficient against doping and temperature", "of": {"carriers": "electrons"}, "method": {"name": "Boltzmann equation at a constant relaxation time, on r²SCAN's bands with spin–orbit coupling", "program": "The DFT code and BoltzTraP2 26.3.1"}, "notes": ["BoltzTraP2 interpolated the bands from 169 k-points that symmetry leaves distinct, and misses further points near the edges by about 1 meV.", "Each mass is that of one parabolic band with as many electrons and the same conductivity or Seebeck coefficient.", "The values without an axis are for grains of all orientations side by side.", "While one sign of carrier conducts, the coefficient depends on how the relaxation time changes with energy, and not on its length. The second set of values has scattering in proportion to the density of states, which in doped crystals missed measurements by more, nearly always falling short, and sometimes had the wrong sign.", "The highest power factor is sought among the dopings of 10¹⁷ to 10²¹ per cm³ that give the coefficient the carriers' own sign, and leave the Fermi level within 0.5 eV of the gap.", "Doping only moves the Fermi level in the static crystal's bands, which is crude at 10²¹ per cm³. Phonon drag and polarons are left out, and whether the crystal can be so doped or so heated isn't calculated.", "The remaining notes are on the crystal's structure and ground state.", "r²SCAN puts Cu's and Ag's filled d levels too high, so such a compound's gap is typically 0.6 to 1.1 eV too narrow, and can close."], "caution": "Some of these results are doubtful; see the notes after them.", "values": {"net_doping_per_cm3": [1e+18, 1e+19, 1e+20, 1e+21], "seebeck_coefficient_microvolt_per_K": {"300 K": [-293, -121, -32, null], "600 K": [-384, -196, -64, null], "900 K": [-439, -247, -93, null]}, "seebeck_coefficient_with_scattering_by_density_of_states_microvolt_per_K": {"300 K": [-243, -83, -14, null], "600 K": [-330, -147, -29, null], "900 K": [-382, -192, -48, null]}, "seebeck_coefficient_by_axis_microvolt_per_K": {"a": {"300 K": [-293, -121, -32, null], "600 K": [-384, -196, -64, null], "900 K": [-439, -247, -93, null]}, "c": {"300 K": [-293, -120, -32, null], "600 K": [-384, -196, -64, null], "900 K": [-439, -247, -93, null]}}, "conductivity_over_relaxation_time_1e18_per_ohm_m_s": {"300 K": [0.13, 1.3, 10, null], "600 K": [0.12, 1.2, 10, null], "900 K": [0.12, 1.1, 9.8, null]}, "conductivity_over_relaxation_time_by_axis_1e18_per_ohm_m_s": {"a": {"300 K": [0.13, 1.2, 10, null], "600 K": [0.12, 1.2, 10, null], "900 K": [0.11, 1.1, 9.7, null]}, "c": {"300 K": [0.13, 1.3, 10, null], "600 K": [0.12, 1.2, 10, null], "900 K": [0.12, 1.1, 9.8, null]}}, "fermi_level_above_the_conduction_band_bottom_eV": {"300 K": [-0.02, 0.07, 0.33, null], "600 K": [-0.1, 0.04, 0.32, null], "900 K": [-0.2, -0.01, 0.3, null]}, "conductivity_mass_in_electron_masses": {"300 K": [0.22, 0.22, 0.28, null], "600 K": [0.23, 0.24, 0.28, null], "900 K": [0.24, 0.25, 0.29, null]}, "seebeck_mass_in_electron_masses": {"300 K": [0.21, 0.21, 0.23, null], "600 K": [0.21, 0.22, 0.23, null], "900 K": [0.22, 0.22, 0.24, null]}, "highest_power_factor_over_relaxation_time_1e10_W_per_m_K2_s": {"300 K": 1.8, "600 K": 5.0, "900 K": 9.0}, "doping_at_that_power_factor_per_cm3": {"300 K": 8e+18, "600 K": 2e+19, "900 K": 5e+19}, "seebeck_coefficient_at_that_power_factor_microvolt_per_K": {"300 K": -133, "600 K": -137, "900 K": -136}, "gap_of_these_bands_eV": 1.79}, "structure": {"cell": {"a": 5.818, "c": 10.997}, "sites": [["Ag", "2a", 0, 0, 0], ["Cd", "4d", 0, 0.5, 0.25], ["Al", "2b", 0, 0, 0.5], ["S", "8i", 0.2271, 0.2271, 0.3843]], "relaxed_in": "r²SCAN", "starting_structure": "a calculated one, made by putting other elements into a structure from the Materials Project or the Crystallography Open Database and relaxing it with the learned potential PET-OMat"}, "ground_state": {"method": "r²SCAN", "program": "dft", "energy_above_hull_meV_per_atom": 0, "magnetic_order": "none"}, "notes_on_the_results": {"notes": ["The bands have a gap of 1.79 eV, against a gap of 1.80 eV without spin–orbit coupling.", "Within 0.3 eV of their bottom, the conduction bands have minima at Γ (one valley).", "A null Seebeck coefficient at one doping is where the Fermi level would lie over 0.5 eV beyond the gap, which wasn't calculated."], "on_the_method": {"known_error": "In our only tests with gaps over 1 eV in r²SCAN, on three oxides and TiCoSb, whose gaps reach 2.2 eV, it fell short of all 14 measured coefficients, typically by a third."}}, "run_times": {"this_property": ["r²SCAN+SOC single point with band energies, 3 runs (8 atoms, 75 k-points): from 14 s (bands at 37 k-points) to 41 s (bands at 138 k-points) on 16 vCPUs (AMD EPYC), summing to 71 s.", "r²SCAN+SOC single point with band energies (8 atoms, 75 k-points, bands at 3 k-points): 16 s on 4 vCPUs (AMD EPYC).", "BoltzTraP2, band interpolation and Boltzmann transport (8 atoms, 10 bands, 169 irreducible k-points): 9 s on 4 vCPUs (AMD EPYC).", "BoltzTraP2, band interpolation and search for valleys (8 atoms, 10 bands, 169 irreducible k-points): 8 s on 4 vCPUs (AMD EPYC).", "Together these used 21 vCPU-minutes."]}}